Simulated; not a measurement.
{"formula": "YCuMgTe3", "space_group": "P2_1/m", "property": "spin–orbit splittings at the band edges", "method": {"name": "r²SCAN with spin–orbit coupling", "program": "dft", "known_error": "In our tests on 11 semiconductors with no atom heavier than tellurium, r²SCAN's split-off energies were typically 5% under the measured ones (in Carrier and Wei, arXiv:cond-mat/0403409), while its gaps are usually too narrow, and its spin splittings have had only one test against measurement (Sakano et al., arXiv:1205.3005)."}, "notes": ["The bands, and so the gap, were made self-consistent with spin–orbit coupling, with no atom moved.", "The crystal has an inversion, which with time reversal keeps every level twofold, so no band's spins are split.", "Coordinates of k are in the reciprocal axes of the conventional cell.", "The remaining notes are on the crystal's structure and ground state.", "r²SCAN+rVV10 puts Cu's and Ag's filled d levels too high, so such a compound's gap is typically 0.6 to 1.1 eV too narrow, and can close."], "caution": "Some of these results are doubtful; see the notes after them.", "values": {"r²SCAN_gap_without_the_coupling_eV": 0.61, "r²SCAN_gap_with_the_coupling_eV": 0.52, "valence_top_at": "Γ", "conduction_bottom_at": "zone-boundary point k = (0, 0, 0.5)", "valence_spin_splitting_meV": 0, "valence_spin_splitting_coefficient_α_eV_Å": 0, "conduction_spin_splitting_meV": 0, "conduction_spin_splitting_coefficient_α_eV_Å": 0}, "structure": {"cell": {"a": 8.207, "b": 4.079, "c": 9.642, "beta": 100.1}, "sites": [["Y", "2e", 0.1862, 0.25, 0.2743], ["Cu", "2e", 0.063, 0.25, 0.5702], ["Mg", "2e", 0.6619, 0.25, 0.1592], ["Te", "2e", 0.0822, 0.25, 0.8454], ["Te", "2e", 0.5947, 0.25, 0.8518], ["Te", "2e", 0.7399, 0.25, 0.4745]], "relaxed_in": "r²SCAN+rVV10", "starting_structure": "a calculated one from the Alexandria database"}, "ground_state": {"method": "r²SCAN+rVV10", "program": "dft", "energy_above_hull_meV_per_atom": 28, "magnetic_order": "none"}, "notes_on_the_results": {"notes": ["Without the coupling, the valence edge at Γ has three levels within 715 meV. With it, the second pair of levels there lies 461 meV lower than the first, and the third 866 meV lower. The closest fit to one threefold level has a split-off energy of 417 meV. That doesn't count as a value, since levels so far apart may be unrelated, and fit by chance.", "Without the coupling, the conduction edge isn't a threefold level that lies clear of the other bands, so it gets no split-off energy."]}, "run_times": {"this_property": ["r²SCAN single point, 2 runs (12 atoms): 9 s (30 k-points) and 22 s (120 k-points) on 4 vCPUs (AMD EPYC).", "r²SCAN single point with band energies (12 atoms, 84 k-points, bands at 141 k-points): 22 s on 16 vCPUs (AMD EPYC).", "r²SCAN single point with band energies, 2 runs (12 atoms, 84 k-points): 16 s (bands at 10 k-points) and 22 s (bands at 21 k-points) on 4 vCPUs (AMD EPYC).", "r²SCAN+SOC single point with band energies (12 atoms, 48 k-points, with a search for the band edges over many further k-points): 21 s on 16 vCPUs (AMD EPYC).", "Together these used 16 vCPU-minutes."]}}